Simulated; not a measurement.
{"formula": "Rb3Cd2SbO6", "space_group": "C2/m", "property": "spin–orbit splittings at the band edges", "method": {"name": "r²SCAN with spin–orbit coupling", "program": "dft", "known_error": "In our tests on 11 semiconductors with no atom heavier than tellurium, r²SCAN's split-off energies were typically 5% under the measured ones (in Carrier and Wei, arXiv:cond-mat/0403409), while its gaps are usually too narrow, and its spin splittings have had only one test against measurement (Sakano et al., arXiv:1205.3005)."}, "notes": ["The bands, and so the gap, were made self-consistent with spin–orbit coupling, with no atom moved.", "The crystal has an inversion, which with time reversal keeps every level twofold, so no band's spins are split.", "Coordinates of k are in the reciprocal axes of the conventional cell.", "The remaining notes are on the crystal's structure and ground state.", "The gap of an oxide of Zn, Cd, In or tetravalent Sn in r²SCAN is often half the real one."], "structure": {"cell": {"a": 5.852, "b": 10.155, "c": 6.639, "beta": 106.82}, "sites": [["Rb", "2a", 0, 0, 0], ["Rb", "4g", 0, 0.3251, 0], ["Cd", "4h", 0, 0.166, 0.5], ["Sb", "2d", 0, 0.5, 0.5], ["O", "4i", 0.2711, 0, 0.6804], ["O", "8j", 0.2047, 0.355, 0.6744]], "relaxed_in": "r²SCAN", "starting_structure": "a calculated one from the Alexandria database"}, "values": {"r²SCAN_gap_without_the_coupling_eV": 2.31, "r²SCAN_gap_with_the_coupling_eV": 2.31, "valence_top_at": "near k = (0.6, 0.02, 0.02)", "conduction_bottom_at": "Γ", "valence_spin_splitting_meV": 0, "valence_spin_splitting_coefficient_α_eV_Å": 0, "conduction_spin_splitting_meV": 0, "conduction_spin_splitting_coefficient_α_eV_Å": 0}, "ground_state": {"method": "r²SCAN", "program": "dft", "energy_above_hull_meV_per_atom": 6, "magnetic_order": "none"}, "notes_on_the_results": {"notes": ["Without the coupling, neither edge is a threefold level that lies clear of the other bands, so no split-off energy is given."]}, "run_times": {"this_property": ["r²SCAN+SOC single point with band energies (12 atoms, 48 k-points, with a search for the band edges over many further k-points): 13 s on 16 vCPUs (Intel Xeon)."]}}